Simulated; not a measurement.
{"formula": "Ba2InO3Cl", "space_group": "P4/nmm", "property": "electric field gradients and quadrupole couplings", "method": {"name": "r²SCAN", "program": "dft", "known_error": "In our tests on 74 crystals, 83 quadrupole couplings of various elements lay typically 10% from the measured ones, and within 25% four times in five, though small ones can be far off."}, "notes": ["The gradients are for atoms at rest. Vzz is the tensor's principal value of largest size. A coupling is the size of eQVzz/h, for the isotope's tabulated quadrupole moment Q (Stone, IAEA, INDC(NDS)-0833, 2021). A site's number counts its element's sites in the structure's order.", "Spin–orbit coupling is left out, which can move the gradients at and beside In. In our tests it moved some heavy elements' by next to nothing, and Bi's in Bi₂Se₃ by over half.", "The remaining notes are on the crystal's structure and ground state.", "The gap in r²SCAN is typically 20 to 30% too narrow, by our tests."], "structure": {"origin_choice": 2, "cell": {"a": 4.238, "c": 15.067}, "sites": [["Ba", "2c", 0.25, 0.25, 0.0946], ["Ba", "2c", 0.25, 0.25, 0.3511], ["In", "2c", 0.25, 0.25, 0.7868], ["O", "2c", 0.25, 0.25, 0.9255], ["O", "4f", 0.75, 0.25, 0.237], ["Cl", "2c", 0.25, 0.25, 0.5751]], "relaxed_in": "r²SCAN", "starting_structure": "a calculated one from the Materials Project"}, "values": {"sites": {"Ba1": {"Vzz_1e21_V_per_m2": -9.57, "asymmetry": 0.0, "isotope": "137Ba", "quadrupole_coupling_size_MHz": 54.6, "highest_NQR_line_MHz": 27.3}, "Ba2": {"Vzz_1e21_V_per_m2": -1.34, "asymmetry": 0.0, "isotope": "137Ba", "quadrupole_coupling_size_MHz": 7.66, "highest_NQR_line_MHz": 3.83}, "In": {"Vzz_1e21_V_per_m2": 4.51, "asymmetry": 0.0, "isotope": "115In", "quadrupole_coupling_size_MHz": 84.2, "highest_NQR_line_MHz": 14.0}, "O1": {"Vzz_1e21_V_per_m2": 3.4, "asymmetry": 0.0, "isotope": "17O", "quadrupole_coupling_size_MHz": 2.1, "highest_NQR_line_MHz": 0.631}, "O2": {"Vzz_1e21_V_per_m2": 8.16, "asymmetry": 0.29, "isotope": "17O", "quadrupole_coupling_size_MHz": 5.05, "highest_NQR_line_MHz": 1.49}, "Cl": {"Vzz_1e21_V_per_m2": 1.35, "asymmetry": 0.0, "Vzz_axis": "along c (along its bonds to Ba and In)", "isotope": "35Cl", "quadrupole_coupling_size_MHz": 2.67, "highest_NQR_line_MHz": 1.33}}}, "ground_state": {"method": "r²SCAN", "program": "dft", "energy_above_hull_meV_per_atom": 0, "magnetic_order": "none"}, "notes_on_the_results": {"notes": ["By Löwdin's projections, Cl's p orbital along the axis of Vzz holds 1.81 electrons, and the two across it 1.82 each on average. These counts move charge from anions to cations, so they compare only between sites with like neighbours, and to about 0.03 electron. In our tests an imbalance of under 0.2 electron followed the gradient poorly."]}, "run_times": {"this_property": ["r²SCAN single point with electric field gradients (14 atoms, 243 k-points): 12 s on 4 vCPUs (AMD EPYC).", "r²SCAN single point (14 atoms, 243 k-points): 17 s on 4 vCPUs (AMD EPYC).", "Together these used 1.9 vCPU-minutes."]}}